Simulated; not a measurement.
{"formula": "CaAl2Ge2", "space_group": "P-3m1", "property": "orbital make-up of the electronic states", "method": {"name": "r²SCAN, with Löwdin's projections of the states", "program": "our DFT code", "known_error": "In our tests on 61 crystals, our DFT code and VASP agreed within 0.05 eV on a centre and 1 point on a share nine times in ten, but another choice of orbitals often changes a share by 10 to 60% of itself, and typically moves a centre by 0.1 eV, or by 0.3 for an early metal's d and 0.7 for a metal's p."}, "notes": ["Our DFT code projects the states on free atoms' orbitals, made orthogonal by Löwdin's method, and our own script averages over energy, so counts and shares are approximate.", "A shell's centre is the mean energy of the middle 80% of its filled states, over all its element's atoms, and its marks are the means around their 10% and 90% points. Its count includes its share of the bonds, so a formally empty shell has one too.", "Energies are from the Fermi level, and states are counted down to −17 eV. A shell may have gaps between its marks, so its centre is a mean and needn't be a level. Weight in a distant band can pull a mark far out, and the centre too.", "Densities of states are of both spins, and are converged to about 5%, except beside narrow peaks and in dips. Those at the Fermi level are averaged over about 0.1 eV, so beside a steep edge they take in its tail.", "The rest of the states lies in shells that aren't named, such as most elements' outer s, or in no orbital, as between the atoms. Most metals' empty p shells aren't projected on, so their neighbours' counts and shares take in part of that weight.", "The empty d shell of Ca is projected on for the shares, and not for the counts.", "The d shell of Ca is wide enough to take in part of the neighbours' states, so its weight at the Fermi level can be too high."], "caution": "The crystal's structure or ground state is in some doubt; see the notes after the results.", "values": {"filled_shells": {"Al 3p": {"electrons_per_atom": 1.9, "centre_eV": -4.82, "lower_mark_eV": -9.9, "upper_mark_eV": -1.7}, "Ge 4s": {"electrons_per_atom": 1.4, "centre_eV": -8.84, "lower_mark_eV": -10.8, "upper_mark_eV": -4.2}, "Ge 4p": {"electrons_per_atom": 3.6, "centre_eV": -2.92, "lower_mark_eV": -5.7, "upper_mark_eV": -1.1}}, "states_at_the_fermi_level_per_eV_per_atom": 0.053, "mean_states_per_eV_per_atom_in_ranges_from_the_fermi_level": {"−1.5 to 0 eV": 0.25, "−0.3 to 0 eV": 0.047, "0 to 0.3 eV": 0.066, "0 to 1.5 eV": 0.24}, "shares_at_the_fermi_level_percent": {"Ge 4p": 40, "Ca 3d": 17, "Al 3p": 16, "Ge 4s": 5, "the rest": 21}, "states_at_the_fermi_level_per_eV_per_atom_of_its_element": {"Ca 3d": 0.046, "Al 3p": 0.022, "Ge 4s": 0.007, "Ge 4p": 0.054}}, "structure": {"cell": {"a": 4.169, "c": 7.149}, "sites": [["Ca", "1a", 0, 0, 0], ["Al", "2d", "1/3", "2/3", 0.3722], ["Ge", "2d", "1/3", "2/3", 0.7386]], "relaxed_in": "r²SCAN", "starting_structure": "a measured one from the Crystallography Open Database"}, "ground_state": {"method": "r²SCAN", "program": "our DFT code", "energy_above_hull_meV_per_atom": 0, "magnetic_order": "none"}, "notes_on_the_results": {"notes": ["Within 1.5 eV of the Fermi level the density of states, per eV and atom and averaged over about 0.1 eV, is highest (0.73) at the lower end of that range. Within 1.5 eV of the Fermi level it is lowest (0.034) at −0.05 eV.", "The remaining notes are on the crystal's structure and ground state.", "The ground state's bands, in r²SCAN, touch or overlap only slightly, and that functional can close a real gap."]}, "run_times": {"this_property": ["Our DFT code, r²SCAN single point with density of states, 2 runs (5 atoms, 500 k-points, 2,916-point k-mesh for the density of states): 18 to 22 s each on 4 vCPUs (Intel Xeon).", "Of these, the runs added for the analysis of the shells used 72 vCPU-seconds.", "Of these, the runs added for the analysis of the Fermi level used 88 vCPU-seconds."]}}